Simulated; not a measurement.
{"property": "XPS core-level shifts at a defect", "host": "monoclinic ZrO₂", "formula": "ZrO2", "space_group": "P2_1/c", "defect": "Ge on a site of Zr next to Ge on a site of Zr", "symbol": "Ge_Zr–Ge_Zr(0)", "charge": 0, "series": ["Core-level shifts of Ge in monoclinic ZrO₂", "Core-level shifts of the host's atoms around a guest on a site of Zr next to Ge on a site of Zr in monoclinic ZrO₂"], "method": "Every value is calculated by DFT, and not measured, in the plane-wave PAW program VASP 6.6.1. The cell has 144 sites, on a lattice from r²SCAN in our DFT code, with one mean-value k-point, a cutoff of 410 eV, a finer grid for the density than usual and the PAW files Ge_d_GW, O and Zr_sv. The start is the lowest state of this charge in an earlier search of many sites, shapes and spins, in r²SCAN and HSE06. Its relaxation is in the meta-GGA r²SCAN, as a closed shell. That state's bonds, charges and core levels are used to choose at most three atoms, within 5.5 Å of the defect. On that structure, r²SCAN, the screened hybrid HSE06 and the GGA PBEsol give each one's binding energy as the difference of two total energies (ΔSCF), without and with a whole core hole. Its electron leaves the cell, the valence electrons relax, and the atoms and the other core electrons are held. The hole has no spin, and there is no spin–orbit coupling. Such an energy holds a constant of the PAW file, so only its shift is given, from a reference in the same supercell. Our own code aligns each cell with the perfect one by its far atoms' core levels, and takes out the potential of a charged defect's images, as Kumagai and Oba's point charges (Phys. Rev. B 89, 195205) in the crystal's calculated static permittivity. Bader charges are from critic2, with the smooth valence density summed in the whole density's basins, so they can differ from all-electron ones. The warm-ups start from neutral atoms' density, which in a charged cell draws a harmless warning from VASP's mixer (BRMIX).", "definitions": "A positive shift is to a higher binding energy. It's that between two peaks of one sample, with one Fermi level, in the limit of few defects. A defect that moves the Fermi level also moves all the peaks together, which isn't counted. A charged defect's own potential is counted, with no screening by free carriers or by a nearby defect of the other sign. The initial-state part is from the Kohn–Sham core level in the ground state, and the screening part is the rest, which is negative where the electrons screen the hole better than at the reference. The final state is the one that an SCF with a closed shell reached, and there are no satellites, widths or intensities. Few atoms lie beside a dilute defect, so a shift doesn't show that its peak could be seen. A small v is a vacancy.", "lab_check": "This method missed its lab check, whose mark was a mean miss of 25%. On 36 shifts of a host's atom with one or two known bonds changed, r²SCAN's mean miss was 0.63 eV, or 56% of the measured shifts' mean size (59% in HSE06 and 52% in PBEsol). Of the 34 that were measured at 0.3 eV or more, it gave 33 the right sign and 1 almost no shift, but it gave the smaller shift of Si–H in silicon the wrong sign. All are lines of O, C, Si, Ge or As, so no metal's line was checked, and none was measured at a lone defect in a bulk crystal. They are of the same bond at a surface, at an interface or in a film, where its strain, screening and charge differ. Our shift was too large in 13 of the 14 where our defect was charged (mostly O–H), and too small in 15 of the 22 where it was neutral. On 6 shifts between two forms of a guest, mostly in heavily doped or implanted samples, r²SCAN's mean miss was 2.55 eV (89%), with every sign right. Most of that miss is from two shifts in SiO₂ between forms of opposite charge, which it made about 2.5 times too large.", "known_error": "In our tests in r²SCAN, a cell about twice as large moved 35 shifts at 16 charged defects by a mean 0.02 eV (1.5% of their mean size) and at most 0.08, and 12 shifts at 6 neutral ones by a mean 0.04 eV (6%) and at most 0.15, at a deep defect in silicon. A cutoff of 600 eV with harder PAW files for the light elements moved 20 shifts by a mean 0.01 eV (0.7%). Like atoms' core levels in the perfect cells differ by up to 0.04 eV, and mostly by under 0.01, so a shift of under 0.1 eV means little. Searching 61 defects again, with three times the random moves, found a lower state at 7 of their 183 stable charges (4%).", "lines": [{"line": "Ge 2p", "atom": "Ge1", "which": "the defect's own Ge", "neighbours_in_r²SCAN": "6 O at 1.87 to 2.28 Å", "Bader_charge_in_r²SCAN_e": 2.49, "against": "the line of Ge_Zr(0) in the same crystal", "shift_eV": {"r²SCAN": -0.1, "HSE06": -0.12, "PBEsol": -0.09}, "agreement_between_methods": "The three methods don't settle the sign, as at least one is within 0.1 eV of zero. They span 0.03 eV, or 29% of their mean size.", "parts_in_r²SCAN_eV": {"initial_state": -0.12, "screening": 0.02}, "alignment_and_images_included_in_r²SCAN_eV": -0.09, "reference_sites_in_r²SCAN": [{"neighbours": "6 O at 1.86 to 2.18 Å", "Bader_charge_e": 2.47}]}, {"line": "Ge 2p", "atom": "Ge2", "which": "the defect's own Ge", "neighbours_in_r²SCAN": "5 O at 1.83 to 1.95 Å", "Bader_charge_in_r²SCAN_e": 2.45, "against": "the line of Ge_Zr(0) in the same crystal", "shift_eV": {"r²SCAN": 0.04, "HSE06": 0.04, "PBEsol": 0.05}, "agreement_between_methods": "The three methods agree that it's within 0.1 eV of zero. They span 0.01 eV.", "parts_in_r²SCAN_eV": {"initial_state": 0.01, "screening": 0.03}, "alignment_and_images_included_in_r²SCAN_eV": -0.09, "reference_sites_in_r²SCAN": [{"neighbours": "6 O at 1.86 to 2.18 Å", "Bader_charge_e": 2.47}]}, {"line": "O 1s", "atom": "O7", "which": "the O whose bonds the defect changes most, or one of several such, which is on or near a site of its own, 1.9 Å from the nearest part of the defect", "neighbours_in_r²SCAN": "1 Ge at 1.88 Å and 2 Zr at 2.20 to 2.22 Å", "Bader_charge_in_r²SCAN_e": -1.29, "against": "the line of O on the same kind of site in the perfect crystal", "shift_eV": {"r²SCAN": -0.08, "HSE06": -0.12, "PBEsol": -0.09}, "shift_from_the_mean_line_of_all_its_sites_eV": {"r²SCAN": 0.14, "HSE06": 0.13, "PBEsol": 0.13}, "agreement_between_methods": "The three methods don't settle the sign, as at least one is within 0.1 eV of zero. They span 0.04 eV.", "parts_in_r²SCAN_eV": {"initial_state": 0.0, "screening": -0.08}, "alignment_and_images_included_in_r²SCAN_eV": -0.19, "reference_sites_in_r²SCAN": [{"is_this_atom's": true, "share": 0.5, "neighbours": "4 Zr at 2.15 to 2.27 Å", "Bader_charge_e": -1.36, "shift_from_the_mean_eV": 0.22}, {"share": 0.5, "neighbours": "3 Zr at 2.05 to 2.16 Å", "Bader_charge_e": -1.3, "shift_from_the_mean_eV": -0.22}]}], "structure_in_r²SCAN": {"shape": "One Ge lies on a 7-fold site of Zr, with 6 O at 1.87 to 2.28 Å. One Ge lies on a 7-fold site of Zr, with 5 O at 1.83 to 1.95 Å. Those two atoms are 4.11 Å apart.", "largest_force_eV_per_Å": 0.03, "triplet_above_the_closed_shell_at_this_structure_and_k_point_eV": 4.18, "nearest_and_most_shifted_atoms": {"columns": "atom, x, y and z (Å from the defect's middle), Bader charge (e), and initial-state shift (eV; Ge 2p, O 1s and Zr 3d) from its own site in the perfect crystal, or for one of the defect's own atoms from its reference", "rows": ["Ge1 0.242 -1.523 -1.358 +2.49 -0.12", "Ge2 -0.242 1.523 1.358 +2.45 +0.01", "O3 -1.112 2.898 2.187 -1.32 +0.40", "O4 -1.704 0.414 1.125 -1.29 +0.30", "O5 -0.664 -2.892 -0.471 -1.32 +0.23", "O6 -1.266 -0.430 -1.528 -1.30 +0.21", "O7 1.079 -0.480 -0.043 -1.29 +0.00", "O8 0.612 0.344 2.568 -1.32 +0.22", "O9 -0.389 -2.175 -3.050 -1.30 +0.22", "O10 -0.834 2.149 -0.380 -1.29 +0.24", "O11 1.336 2.403 0.634 -1.34 +0.25", "O12 1.790 -2.556 -2.012 -1.34 +0.08", "O13 1.465 0.043 -2.483 -1.33 -0.12", "O14 1.256 2.791 3.318 -1.30 -0.55", "O15 1.718 -2.857 0.713 -1.29 -0.70", "Zr16 -2.528 1.047 -0.788 +2.67 +0.03", "Zr17 -2.912 4.088 1.861 +2.68 +0.25"]}, "references": {"Ge_Zr(0)": "One Ge lies on a 7-fold site of Zr, with 6 O at 1.86 to 2.18 Å."}, "primitive_cell_Å": ["5.1534 0.0000 -0.0098", "0.0000 5.2249 0.0000", "-0.8617 0.0000 5.2606"], "supercell_matrix": [[-1, -2, -1], [1, -2, 1], [-2, 1, 1]], "nearest_image_Å": 12.5}, "run_times": ["r²SCAN relaxation in VASP, with core levels and a triplet's single point, 2 runs (144 atoms): 1,320 to 1,751 s each on 16 vCPUs (AMD EPYC).", "r²SCAN relaxation of the perfect cell in VASP, with core levels (144 atoms): 244 s on 16 vCPUs (Intel Xeon).", "r²SCAN single point in VASP, and its Bader charges in critic2, 3 runs (144 atoms): 326 to 491 s each on 16 vCPUs (AMD EPYC, Intel Xeon).", "r²SCAN single points without a core hole and with each, in VASP, from a semilocal warm-up, 3 runs (144 atoms): 432 to 1,143 s each on 16 vCPUs (Intel Xeon).", "HSE06 single point without a core hole, in VASP, from a semilocal warm-up, 3 runs (144 atoms): 681 to 1,360 s each on 16 vCPUs (AMD EPYC, Intel Xeon).", "HSE06 single point with a core hole, in VASP, from a semilocal warm-up, 6 runs (144 atoms): 877 to 1,433 s each on 16 vCPUs (AMD EPYC, Intel Xeon).", "PBEsol single points without a core hole and with each, in VASP, from a semilocal warm-up, 3 runs (144 atoms): 310 to 347 s each on 16 vCPUs (AMD EPYC, Intel Xeon).", "PBEsol single point without a core hole, in VASP, from a semilocal warm-up (144 atoms): 203 s on 16 vCPUs (AMD EPYC)."]}